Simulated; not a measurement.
{"formula": "SmFe4P12", "space_group": "Im-3", "property": "orbital make-up of the electronic states", "method": {"name": "r²SCAN, with Löwdin's projections of the states", "program": "our DFT code", "known_error": "In our tests on 61 crystals, our DFT code and VASP agreed within 0.05 eV on a centre and 1 point on a share nine times in ten, but another choice of orbitals often changes a share by 10 to 60% of itself, and typically moves a centre by 0.1 eV, or by 0.3 for an early metal's d and 0.7 for a metal's p."}, "notes": ["Our DFT code projects the states on free atoms' orbitals, made orthogonal by Löwdin's method, and our own script averages over energy, so counts and shares are approximate.", "A shell's centre is the mean energy of the middle 80% of its filled states, over all its element's atoms, and its marks are the means around their 10% and 90% points. Its count includes its share of the bonds, so a formally empty shell has one too.", "Energies are from the Fermi level, and states are counted down to −12 eV, or −17 for Sm 5d and P 3p. A shell may have gaps between its marks, so its centre is a mean and needn't be a level. Weight in a distant band can pull a mark far out, and the centre too.", "Densities of states are of both spins, and are converged to about 5%, except beside narrow peaks and in dips. Those at the Fermi level are averaged over about 0.1 eV, so beside a steep edge they take in its tail.", "The rest of the states lies in shells that aren't named, such as most elements' outer s, or in no orbital, as between the atoms. Most metals' empty p shells aren't projected on, so their neighbours' counts and shares take in part of that weight.", "The d shell of Sm is wide enough to take in part of the neighbours' states, so its weight in the filled states and at the Fermi level can be too high.", "The remaining notes are on the crystal's structure and ground state.", "Sm is calculated as trivalent, with its 4f electrons held in the core, so their moment and levels are left out. Its PAW file is pslibrary's, regenerated with an added f projector that was set by agreement with VASP.", "r²SCAN puts the magnetic metals Cr, Fe and Co too low in energy beside many of their compounds, so one that has been made can seem unstable, most of all where that element is among its competing phases."], "structure": {"cell": {"a": 7.774}, "sites": [["Sm", "2a", 0, 0, 0], ["Fe", "8c", 0.25, 0.25, 0.25], ["P", "24g", 0, 0.1505, 0.3528]], "relaxed_in": "r²SCAN", "starting_structure": "a calculated one from the Materials Project"}, "values": {"filled_shells": {"Sm 5d": {"electrons_per_atom": 2.3, "centre_eV": -4.28, "lower_mark_eV": null, "upper_mark_eV": -0.8}, "Fe 3d": {"electrons_per_atom": 7.1, "centre_eV": -1.39, "lower_mark_eV": -4.2, "upper_mark_eV": -0.3}, "P 3p": {"electrons_per_atom": 3.4, "centre_eV": -3.93, "lower_mark_eV": -9.1, "upper_mark_eV": -1.0}}, "states_at_the_fermi_level_per_eV_per_atom": 0.37, "mean_states_per_eV_per_atom_in_ranges_from_the_fermi_level": {"−1.5 to 0 eV": 1.02, "−0.3 to 0 eV": 0.7, "0 to 0.3 eV": 0.16, "0 to 1.5 eV": 0.069}, "shares_at_the_fermi_level_percent": {"Fe 3d": 45, "P 3p": 45, "Sm 5d": 1, "the rest": 9}, "states_at_the_fermi_level_per_eV_per_atom_of_its_element": {"Sm 5d": 0.064, "Fe 3d": 0.72, "P 3p": 0.24}}, "ground_state": {"method": "r²SCAN", "program": "our DFT code", "energy_above_hull_meV_per_atom": 17, "magnetic_order_without_4f_moments": "none"}, "notes_on_the_results": {"notes": ["Part of Sm 5d lies far down, among the s bands, which pull its lower mark down to −10.9 eV, so that isn't given as a value.", "Within 1.5 eV of the Fermi level the density of states, per eV and atom and averaged over about 0.1 eV, is highest (1.49) at −0.35 eV. It stays above half of that from −1.13 to −0.18 eV. Within 1.5 eV of the Fermi level it is lowest (0.003) at +1.10 eV."]}, "run_times": {"this_property": ["Our DFT code, r²SCAN single point with density of states (17 atoms, 7×7×7 k-mesh, 12×12×12 k-mesh for the density of states): 15 s on 16 vCPUs (AMD EPYC)."]}}